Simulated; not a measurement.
{"formula": "CuFeRh4S8", "space_group": "F-43m", "property": "orbital make-up of the electronic states", "method": {"name": "r²SCAN, with Löwdin's projections of the states", "program": "our DFT code", "known_error": "In our tests on 61 crystals, our DFT code and VASP agreed within 0.05 eV on a centre and 1 point on a share nine times in ten, but another choice of orbitals often changes a share by 10 to 60% of itself, and typically moves a centre by 0.1 eV, or by 0.3 for an early metal's d and 0.7 for a metal's p."}, "notes": ["Our DFT code projects the states on free atoms' orbitals, made orthogonal by Löwdin's method, and our own script averages over energy, so counts and shares are approximate.", "A shell's centre is the mean energy of the middle 80% of its filled states, over all its element's atoms, and its marks are the means around their 10% and 90% points. Its count includes its share of the bonds, so a formally empty shell has one too.", "Energies are from the valence-band top, and states are counted down to −12 eV, or −17 for S 3p. A shell may have gaps between its marks, so its centre is a mean and needn't be a level. Weight in a distant band can pull a mark far out, and the centre too.", "The shares of the highest filled and the lowest empty state are means over any states that are degenerate with them. Those within 0.3 eV can differ, since a flatter band nearby can outweigh that state.", "The rest of the states lies in shells that aren't named, such as most elements' outer s, or in no orbital, as between the atoms. Most metals' empty p shells aren't projected on, so their neighbours' counts and shares take in part of that weight.", "The remaining notes are on the crystal's structure and ground state.", "r²SCAN's large moments can open a gap in a chalcogenide or pnictide of Fe, Co or Ni that is really a metal, as FeSe is, though a real gap may also be over twice as wide.", "r²SCAN can choose the wrong magnetic order, or give one to a crystal that really has none."], "values": {"filled_shells": {"Cu 3d": {"electrons_per_atom": 9.7, "centre_eV": -2.1, "lower_mark_eV": -3.9, "upper_mark_eV": -0.9}, "Fe 3d": {"electrons_per_atom": 6.3, "centre_eV": -3.81, "lower_mark_eV": -5.6, "upper_mark_eV": -0.9}, "Rh 4d": {"electrons_per_atom": 7.8, "centre_eV": -2.7, "lower_mark_eV": -5.5, "upper_mark_eV": -0.7}, "S 3p": {"electrons_per_atom": 4.5, "centre_eV": -3.9, "lower_mark_eV": -6.0, "upper_mark_eV": -0.9}}, "shares_within_0.3_eV_of_the_valence_band_top_percent": {"S 3p": 45, "Rh 4d": 34, "Fe 3d": 9, "Cu 3d": 8, "the rest": 4}, "shares_within_0.3_eV_of_the_conduction_band_bottom_percent": {"Fe 3d": 53, "S 3p": 22, "Rh 4d": 17, "Cu 3d": 1, "the rest": 6}, "shares_of_the_highest_filled_state_percent": {"S 3p": 45, "Rh 4d": 36, "Fe 3d": 8, "Cu 3d": 7, "the rest": 4}, "shares_of_the_lowest_empty_state_percent": {"Fe 3d": 57, "S 3p": 19, "Rh 4d": 18, "Cu 3d": 2, "the rest": 5}}, "structure": {"cell": {"a": 9.854}, "sites": [["Cu", "4a", 0, 0, 0], ["Fe", "4c", 0.25, 0.25, 0.25], ["Rh", "16e", 0.6265, 0.6265, 0.6265], ["S", "16e", 0.3837, 0.3837, 0.3837], ["S", "16e", 0.8648, 0.8648, 0.8648]], "relaxed_in": "r²SCAN", "starting_structure": "a calculated one from the Materials Project"}, "ground_state": {"method": "r²SCAN", "program": "our DFT code", "energy_above_hull_meV_per_atom": 0, "magnetic_order": "antiferromagnetic"}, "run_times": {"this_property": ["Our DFT code, r²SCAN single point with density of states (28 atoms, 5×5×5 k-mesh, 10×10×10 k-mesh for the density of states, spin-polarised): 2.8 min on 16 vCPUs (AMD EPYC)."]}}